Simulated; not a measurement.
{"formula": "C10H18I2O4Sn", "space_group": "C2/c", "property": "relaxed structure and formation energy", "method": {"name": "r²SCAN+rVV10", "program": "dft", "known_error": "On molecular and organic crystals with hydrogen in our tests, none with a Hubbard U, it put 14 formation energies 0.1 eV per atom below their measured enthalpies, and made volumes 5% too small, on average. Its competing phases and elements may have used any of our builds. Put on one zero, their energies agreed within 0.13 meV per atom in nine of ten, but about one magnetic run in fifty ended in another state."}, "notes": ["The values with spin–orbit coupling rest on a further run, with no atom moved. All the others leave it out.", "The hull is built from a list of measured and predicted phases of these elements, in the same method. Most of those were relaxed by a learned potential and then loosely by DFT, which in a few left the potential's cell as it was.", "The formation energy leaves out zero-point energy, which matters with so much hydrogen.", "The cohesive energy is relative to free atoms, and not to free molecules.", "An organic compound can lie far above the hull and still keep, since its bonds change only over high barriers.", "The groups are judged by their atoms' distances, and leave out bonds to metals.", "A label such as H1 counts that element's sites, in the structure's order.", "Our list of phases has no other structure of this formula, so none was compared.", "In a crystal of molecules, the gap in r²SCAN+rVV10 was typically 35 to 45% narrower than by G₀W₀ in our tests.", "With spin–orbit coupling a gap in r²SCAN+rVV10 is usually too narrow, so it needn't be nearer the real one than the gap without."], "structure": {"cell": {"a": 20.753, "b": 9.075, "c": 9.516, "beta": 115.86}, "sites": [["Sn", "4e", 0, 0.2061, 0.25], ["H", "8f", 0.0165, 0.1507, 0.5413], ["H", "8f", 0.0511, 0.3264, 0.5301], ["H", "8f", 0.0582, 0.3892, 0.9395], ["H", "8f", 0.1035, 0.237, 0.0516], ["H", "8f", 0.1435, 0.337, 0.8333], ["H", "8f", 0.2022, 0.2338, 0.6743], ["H", "8f", 0.2139, 0.4679, 0.9188], ["H", "8f", 0.2267, 0.1367, 0.2401], ["H", "8f", 0.2394, 0.2765, 0.1247], ["C", "8f", 0.0049, 0.2535, 0.4758], ["C", "8f", 0.0643, 0.3229, 0.0407], ["C", "8f", 0.0987, 0.4173, 0.1836], ["C", "8f", 0.1849, 0.3985, 0.8166], ["C", "8f", 0.2331, 0.2994, 0.7784], ["O", "8f", 0.082, 0.4128, 0.2928], ["O", "8f", 0.149, 0.4959, 0.6822], ["I", "8f", 0.119, 0.0111, 0.3565]], "relaxed_in": "r²SCAN+rVV10", "before_relaxation": {"source": "a measured one from the Crystallography Open Database", "space_group": "C2/c", "cell": {"a": 20.94, "b": 9.167, "c": 9.614, "beta": 115.56}, "sites": [["Sn", "4e", 0, 0.2006, 0.25], ["H", "8f", 0.0159, 0.1685, 0.5349], ["H", "8f", 0.0431, 0.3285, 0.5202], ["H", "8f", 0.0564, 0.3802, 0.953], ["H", "8f", 0.0978, 0.241, 0.051], ["H", "8f", 0.1505, 0.3428, 0.8343], ["H", "8f", 0.2016, 0.243, 0.6826], ["H", "8f", 0.2146, 0.4573, 0.9071], ["H", "8f", 0.2356, 0.14, 0.2512], ["H", "8f", 0.2423, 0.263, 0.1401], ["C", "8f", 0.0047, 0.2568, 0.4692], ["C", "8f", 0.0652, 0.3213, 0.0458], ["C", "8f", 0.0999, 0.4158, 0.187], ["C", "8f", 0.1854, 0.4004, 0.8135], ["C", "8f", 0.2312, 0.3017, 0.7727], ["O", "8f", 0.0838, 0.4114, 0.2953], ["O", "8f", 0.149, 0.4987, 0.6825], ["I", "8f", 0.1148, 0.0096, 0.3508]]}}, "values": {"formation_energy_eV_per_atom": -0.373, "energy_above_hull_meV_per_atom": 130, "cohesive_energy_eV_per_atom": 4.28, "band_gap_eV": 4.04, "gap_is_direct": true, "least_direct_gap_eV": 4.04, "density_g_per_cm3": 2.37, "volume_Å3_per_atom": 11.52, "magnetic_order": "none", "formation_energy_with_spin_orbit_eV_per_atom": -0.371, "band_gap_with_spin_orbit_eV": 3.88, "least_direct_gap_with_spin_orbit_eV": 3.88, "covalent_groups_of_non_metals_per_formula_unit": {"C5H9O2": 2}, "dimensions_of_bonding": 0, "is_polar": false, "nearest_neighbours_Å": {"H–C": 1.09, "C–O": 1.23, "Sn–C": 2.15, "Sn–I": 2.84}, "neighbours": {"Sn": "2 C at 2.15 Å (157° apart), 2 O at 2.44 Å and 2 I at 2.84 Å", "H1, H2, H3, H4, H5, H6, H7, H8 and H9": "1 C at 1.09 to 1.10 Å", "C1": "2 H at 1.09 Å (109° apart), 1 C at 1.51 Å and 1 Sn at 2.15 Å (C–C–Sn 111°)", "C2": "2 H at 1.09 and 1.10 Å (106° apart) and 2 C at 1.50 and 1.51 Å (C–C–C 113°)", "C3": "2 O at 1.23 and 1.31 Å (123° apart) and 1 C at 1.50 Å", "C4": "2 H at 1.09 Å (109° apart), 1 O at 1.46 Å and 1 C at 1.50 Å (O–C–C 107°)", "C5": "3 H at 1.09 Å and 1 C at 1.50 Å", "O1": "1 C at 1.23 Å and 1 Sn at 2.44 Å (C–O–Sn 108°)", "O2": "2 C at 1.31 and 1.46 Å (117° apart)", "I": "1 Sn at 2.84 Å"}, "lowest_mixture_of_other_formulas": [{"formula": "CH4", "space_group": "I-43m", "share_of_atoms": 0.357, "formation_energy_eV_per_atom": -0.258, "structure_is_from": "the Materials Project"}, {"formula": "H2O", "space_group": "R-3", "share_of_atoms": 0.343, "formation_energy_eV_per_atom": -1.067, "structure_is_from": "the Materials Project"}, {"formula": "C", "share_of_atoms": 0.214}, {"formula": "SnI2", "space_group": "P3m1", "share_of_atoms": 0.086, "formation_energy_eV_per_atom": -0.523, "structure_is_by_analogy": true}], "energy_above_that_mixture_meV_per_atom": 130}, "measured": ["Measured at 120 K: a = 20.940 Å, b = 9.167 Å, c = 9.614 Å and β = 115.56° (Howie and Wardell, Acta Crystallographica E, 2002; COD 2201153). The relaxed volume is 3.1% smaller. In the measured cell, the relaxed fractional coordinates put every atom but H within 0.09 Å of its measured place, and every H within 0.19 Å. A measured place of H is often rough, above all where it was found with X-rays, which hardly see H and put it too near the atom that it is bonded to."], "notes_on_the_results": {"notes": ["DFT reaches this structure both by itself and after a learned potential has taken the relaxation's first steps. No distortion of lower symmetry was looked for, except any that an order of spins or orbitals brings, so the crystal may be unstable against one.", "The strongest bonds, judged by their lengths, form separate SnH₁₈C₁₀O₄I₂ groups, and the shortest contact between those is H–H at 2.44 Å. Between atoms other than H it is O–O at 3.43 Å.", "The formation energy is relative to grey Sn, H₂ molecules, graphite, O₂ molecules and solid I₂.", "No moments survive from a start with parallel spins.", "The band gap is direct, at Γ."]}, "run_times": {"relaxation_and_ground_state": ["The learned potential PET-MAD, first guess at the structure, which DFT may not use (70 atoms): 37 s on 4 vCPUs (AMD EPYC).", "r²SCAN+rVV10 single point, 3 runs (70 atoms): from 8 s (10 k-points) to 24 s (12 k-points, spin-polarised) on 16 vCPUs, summing to 43 s.", "r²SCAN+rVV10 relaxation, 4 runs (70 atoms): from 20 s (10 k-points, 8 steps) to 51 s (12 k-points, 15 steps) on 16 vCPUs, summing to 2.3 min.", "r²SCAN+rVV10 single point with band energies, 2 runs (70 atoms, 16 k-points): 7 s (bands at 5 k-points) and 21 s (bands at 58 k-points) on 16 vCPUs (AMD EPYC).", "r²SCAN+rVV10+SOC single point with band energies, 2 runs (70 atoms, 10 k-points): 29 s (bands at 11 k-points) and 42 s (with a search for the band edges over many further k-points) on 16 vCPUs (AMD EPYC).", "Together these used 77 vCPU-minutes."]}}